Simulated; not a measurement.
{"formula": "Ba3Fe2RhO9", "space_group": "P6_3mc", "property": "Bader charges", "method": {"name": "r²SCAN+U (U = 2.5 eV on Fe), with Bader's analysis of the density", "program": "our DFT code", "known_error": "In our tests on over 100 crystals, our DFT code's and VASP's mean charges of an element differed by 0.01 e in the median, and by about 0.3 e at most, in perchlorates, where our DFT code's match a calculation with all the electrons."}, "notes": ["Sites are numbered by element in the order of the structure's list, and are given only where an element's atoms differ by 0.05 e or more.", "A Bader charge is not an oxidation state: in a salt it's usually smaller, and in an alloy it also counts how the atoms share the space.", "Our own script averages the atoms' charges, and gives any maximum of the density on a bond between two like atoms of a non-metal or metalloid to those atoms.", "The remaining notes are on the crystal's structure and ground state.", "r²SCAN+U can choose the wrong magnetic order, or give one to a crystal that really has none."], "caution": "The crystal's structure or ground state is in some doubt; see the notes after the results.", "values": {"mean_charges_e": {"Ba": 1.61, "Fe": 1.88, "Rh": 1.88, "O": -1.16}, "charges_of_unlike_sites_e": {"O1": -1.1, "O2": -1.28, "O3": -1.11}, "mean_basin_volumes_Å3": {"Ba": 21.5, "Fe": 7.5, "Rh": 9.5, "O": 12.4}}, "structure": {"cell": {"a": 5.74, "c": 14.092}, "sites": [["Ba", "2a", 0, 0, 0], ["Ba", "2b", "1/3", "2/3", 0.1585], ["Ba", "2b", "1/3", "2/3", 0.8415], ["Fe", "2a", 0, 0, 0.2418], ["Fe", "2b", "1/3", "2/3", 0.6036], ["Rh", "2b", "1/3", "2/3", 0.4082], ["O", "6c", 0.1704, 0.8296, 0.3329], ["O", "6c", 0.166, 0.834, 0.6694], ["O", "6c", 0.4842, 0.5158, 0.4958]], "relaxed_in": "r²SCAN+U (U = 2.5 eV on Fe)", "starting_structure": "a guess, made by putting other elements into another crystal's structure, and relaxing or resizing it with learned potentials"}, "ground_state": {"method": "r²SCAN+U", "program": "our DFT code", "energy_above_hull_meV_per_atom": 0, "magnetic_order": "ferrimagnetic", "kind_of_order_is_decided_in_this_method": false}, "notes_on_the_results": {"notes": ["The remaining notes are on the crystal's structure and ground state.", "The magnetic order is undecided, since the lowest states are too close to rank with confidence.", "Against the structure on which the magnetic orders were first compared, the lowest one's relaxation shifts atoms by up to 0.10 Å.", "The crystal has moments on Rh, which has no U, and in our tests on such compounds the gap in r²SCAN+U was typically a third of HSE06's.", "The ground state leaves out spin–orbit coupling, which is strong on Rh, and can change or remove the moments, and with them the order and any gap."]}, "run_times": {"this_property": ["Our DFT code, r²SCAN+U single point with Bader charges (30 atoms, 147 k-points, spin-polarised): 60 s on 16 vCPUs (AMD EPYC)."]}}